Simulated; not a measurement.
{"formula": "NbVCo", "space_group": "Amm2", "property": "altermagnetism and spin splitting", "method": {"name": "r²SCAN", "program": "dft", "known_error": "Its classing of a given order agreed with a second analysis for all 137 antiferromagnets in our tests, so it is as sure as the calculated order and structure."}, "notes": ["The remaining notes are on the crystal's structure and ground state.", "r²SCAN puts the magnetic metals Cr, Fe and Co too low in energy beside many of their compounds, so one that has been made can seem unstable, most of all where that element is among its competing phases.", "r²SCAN can give a metal moments that are too large, or that the real one lacks, and can choose the wrong order."], "values": {"is_altermagnet": false, "largest_spin_moment_within_a_sphere_μB": 1.48, "best_other_order_less_best_altermagnet_meV_per_magnetic_atom": -44}, "structure": {"cell": {"a": 8.03, "b": 4.95, "c": 8.408}, "sites": [["Nb", "4c", 0.1951, 0, 0], ["Nb", "4c", 0.315, 0, 0.3351], ["V", "2a", 0, 0, 0.494], ["V", "2b", 0.5, 0, 0.8261], ["V", "4d", 0, 0.246, 0.2484], ["Co", "4c", 0.2543, 0, 0.6636], ["Co", "4e", 0.5, 0.2442, 0.0763]], "relaxed_in": "r²SCAN", "starting_structure": "a calculated one from the Materials Project"}, "ground_state": {"method": "r²SCAN", "program": "dft", "energy_above_hull_meV_per_atom": 21, "magnetic_order": "antiferromagnetic"}, "notes_on_the_results": {"notes": ["In the calculated order, spins are parallel out to 3.95 Å, and opposed in all of the Co1–Co1 pairs at 4.08 Å and in none of the Co1–Co2 pairs at 4.17 Å. An element's sites are numbered as they come in the structure. The real crystal's pattern can be another.", "It isn't an altermagnet, since a translation takes one spin's atoms to the other's, which makes the two spins' bands the same at every k-point. Of the orders that were searched, the best altermagnet lies 44 meV per Co higher. That compares the best order of each sort on the structure and k-points of the search's rougher runs, and so leaves out what each gains by relaxing."]}}